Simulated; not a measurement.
{"formula": "Tl2LaAcSe4", "space_group": "P2/m", "property": "Bader charges", "method": {"name": "r²SCAN+rVV10, with Bader's analysis of the density", "program": "our DFT code", "known_error": "In our tests on over 100 crystals, our DFT code's and VASP's mean charges of an element differed by 0.01 e in the median, and by about 0.3 e at most, in perchlorates, where our DFT code's match a calculation with all the electrons."}, "notes": ["A Bader charge is not an oxidation state: in a salt it's usually smaller, and in an alloy it also counts how the atoms share the space.", "Our own script averages the atoms' charges, and gives any maximum of the density on a bond between two like atoms of a non-metal or metalloid to those atoms.", "The values leave out spin–orbit coupling.", "The remaining notes are on the crystal's structure and ground state.", "The gap in r²SCAN+rVV10 is typically 20 to 30% too narrow, by our tests."], "values": {"mean_charges_e": {"Tl": 0.55, "La": 1.84, "Ac": 1.98, "Se": -1.23}, "mean_basin_volumes_Å3": {"Tl": 32.6, "La": 22.6, "Ac": 25.8, "Se": 37.1}}, "structure": {"cell": {"a": 7.734, "b": 4.464, "c": 8.015, "beta": 108.75}, "sites": [["Tl", "1a", 0, 0, 0], ["Tl", "1e", 0.5, 0.5, 0], ["La", "1f", 0, 0.5, 0.5], ["Ac", "1g", 0.5, 0, 0.5], ["Se", "2m", 0.232, 0, 0.7164], ["Se", "2n", 0.2529, 0.5, 0.28]], "relaxed_in": "r²SCAN+rVV10", "starting_structure": "a calculated one from the Alexandria database"}, "ground_state": {"method": "r²SCAN+rVV10", "program": "our DFT code", "energy_above_hull_meV_per_atom": 18, "magnetic_order": "none"}, "run_times": {"this_property": ["Our DFT code, r²SCAN+rVV10 single point with Bader charges (8 atoms, 144 k-points): 55 s on 4 vCPUs (AMD EPYC)."]}}